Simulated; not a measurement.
{"formula": "In4Sb3As", "space_group": "P-43m", "property": "Bader charges", "method": {"name": "r²SCAN+rVV10, with Bader's analysis of the density", "program": "our DFT code", "known_error": "In our tests on over 100 crystals, our DFT code's and VASP's mean charges of an element differed by 0.01 e in the median, and by about 0.3 e at most, in perchlorates, where our DFT code's match a calculation with all the electrons."}, "notes": ["A Bader charge is not an oxidation state: in a salt it's usually smaller, and in an alloy it also counts how the atoms share the space.", "Our own script averages the atoms' charges, and gives any maximum of the density on a bond between two like atoms of a non-metal or metalloid to those atoms.", "Electrons between the atoms, as in an electride, count as an atom's unless the density has a maximum there.", "The values leave out spin–orbit coupling."], "caution": "The crystal's structure or ground state is in some doubt; see the notes after the results.", "values": {"mean_charges_e": {"In": 0.6, "Sb": -0.54, "As": -0.8}, "mean_basin_volumes_Å3": {"In": 26.5, "Sb": 41.0, "As": 34.5}}, "structure": {"cell": {"a": 6.413}, "sites": [["In", "4e", 0.2413, 0.2413, 0.2413], ["Sb", "3c", 0, 0.5, 0.5], ["As", "1a", 0, 0, 0]], "relaxed_in": "r²SCAN+rVV10", "starting_structure": "an ordered model of a disordered alloy, made by putting other elements into a structure from the Materials Project or the Crystallography Open Database and relaxing it with the learned potential PET-OMat"}, "ground_state": {"method": "r²SCAN+rVV10", "program": "our DFT code", "energy_above_hull_meV_per_atom": 15, "magnetic_order": "none"}, "notes_on_the_results": {"notes": ["The remaining notes are on the crystal's structure and ground state.", "The ground state's bands, in r²SCAN+rVV10, touch or overlap only slightly, and that functional can close a real gap."]}, "run_times": {"this_property": ["Our DFT code, r²SCAN+rVV10 single point with Bader charges (8 atoms, 500 k-points): 25 s on 4 vCPUs (AMD EPYC)."]}}